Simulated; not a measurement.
{"formula": "C8H14N4O4S2Zn", "space_group": "C2/c", "property": "spin–orbit splittings at the band edges", "method": {"name": "r²SCAN with spin–orbit coupling", "program": "dft", "known_error": "In our tests on 11 semiconductors with no atom heavier than tellurium, r²SCAN's split-off energies were typically 5% under the measured ones (in Carrier and Wei, arXiv:cond-mat/0403409), while its gaps are usually too narrow, and its spin splittings have had only one test against measurement (Sakano et al., arXiv:1205.3005)."}, "notes": ["The bands, and so the gap, were made self-consistent with spin–orbit coupling, with no atom moved.", "The crystal has an inversion, which with time reversal keeps every level twofold, so no band's spins are split.", "Coordinates of k are in the reciprocal axes of the conventional cell.", "The remaining notes are on the crystal's structure and ground state.", "The gap in r²SCAN+rVV10 is typically 20 to 30% too narrow, by our tests."], "values": {"r²SCAN_gap_without_the_coupling_eV": 2.82, "r²SCAN_gap_with_the_coupling_eV": 2.82, "valence_top_at": "near k = (0.67, 0, 0.25)", "conduction_bottom_at": "Γ", "valence_spin_splitting_meV": 0, "valence_spin_splitting_coefficient_α_eV_Å": 0, "conduction_spin_splitting_meV": 0, "conduction_spin_splitting_coefficient_α_eV_Å": 0}, "structure": {"cell": {"a": 14.661, "b": 8.935, "c": 11.747, "beta": 113.98}, "sites": [["Zn", "4e", 0, 0.0358, 0.25], ["C", "8f", 0.0315, 0.2736, 0.4659], ["C", "8f", 0.1087, 0.3913, 0.6716], ["C", "8f", 0.1843, 0.0719, 0.9115], ["C", "8f", 0.2396, 0.32, 0.01], ["O", "8f", 0.0957, 0.1212, 0.8473], ["O", "8f", 0.209, 0.0611, 0.4105], ["N", "8f", 0.0334, 0.3002, 0.578], ["N", "8f", 0.1004, 0.3331, 0.4333], ["H", "8f", 0.016, 0.2414, 0.8981], ["H", "8f", 0.0849, 0.4113, 0.7467], ["H", "8f", 0.1011, 0.2972, 0.3517], ["H", "8f", 0.1165, 0.4988, 0.6322], ["H", "8f", 0.1677, 0.3717, 0.4983], ["H", "8f", 0.1815, 0.3358, 0.7099], ["H", "8f", 0.1639, 0.3623, 0.9663], ["S", "8f", 0.0684, 0.1712, 0.1376]], "relaxed_in": "r²SCAN+rVV10", "starting_structure": "a measured one from the Crystallography Open Database"}, "ground_state": {"method": "r²SCAN+rVV10", "program": "dft", "energy_above_hull_meV_per_atom": 155, "magnetic_order": "none"}, "notes_on_the_results": {"notes": ["Without the coupling, neither edge is a threefold level that lies clear of the other bands, so no split-off energy is given.", "The remaining notes are on the crystal's structure and ground state.", "Its volume ends 7% smaller than in the measured structure from which it began. The calculation leaves out thermal and zero-point expansion."]}, "run_times": {"this_property": ["r²SCAN single point, 2 runs (66 atoms): 6 s (15 k-points) and 12 s (60 k-points) on 16 vCPUs (AMD EPYC).", "r²SCAN single point with band energies, 3 runs (66 atoms, 15 k-points): from 11 s (bands at 16 k-points) to 15 s (bands at 17 k-points) on 16 vCPUs (AMD EPYC), summing to 41 s.", "r²SCAN+SOC single point with band energies (66 atoms, 15 k-points, with a search for the band edges over many further k-points): 41 s on 16 vCPUs (AMD EPYC).", "Together these used 27 vCPU-minutes."]}}